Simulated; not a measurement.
{"formula": "Y8GeP3Te3", "space_group": "R-3m", "property": "relaxed structure and formation energy", "method": {"name": "r²SCAN+rVV10", "program": "dft"}, "notes": ["A learned potential took the relaxation's first steps, and DFT finished it. No distortion of lower symmetry was looked for, except any that an order of spins or orbitals brings, so the crystal may be unstable against one.", "The values with spin–orbit coupling rest on a further run, with no atom moved. All the others leave it out.", "The hull is built from a list of measured and predicted phases of these elements, in the same method. Most of those were relaxed by a learned potential and then loosely by DFT, which in a few left the potential's cell as it was.", "In our tests the cohesive energies of 22 transition metals missed by 0.4 eV per atom on average, and a compound carries its elements' errors in proportion.", "The states at the Fermi level are averaged over about 0.1 eV.", "A label such as Y1 counts that element's sites, in the structure's order.", "Our list of phases has no other structure of this formula, so none was compared."], "values": {"formation_energy_eV_per_atom": -1.569, "energy_above_hull_meV_per_atom": 69, "cohesive_energy_eV_per_atom": 5.37, "band_gap_eV": 0.0, "states_at_fermi_level_per_eV_per_atom": 0.42, "unenhanced_sommerfeld_coefficient_mJ_per_K2_per_mol_of_atoms": 0.99, "density_g_per_cm3": 5.16, "volume_Å3_per_atom": 27.01, "magnetic_order": "none", "formation_energy_with_spin_orbit_eV_per_atom": -1.566, "band_gap_with_spin_orbit_eV": 0.0, "states_at_fermi_level_with_spin_orbit_per_eV_per_atom": 0.42, "dimensions_of_bonding": 3, "is_polar": false, "nearest_neighbours_Å": {"Y–P": 2.78, "Y–Ge": 2.86, "Y–Te": 3.08}, "neighbours": {"Y1": "3 P at 2.78 Å and 3 Te at 3.11 Å [YP₃Te₃ octahedron, angles 83 to 95°]", "Y2": "2 P at 2.80 Å, 1 Ge at 2.86 Å and 2 Te at 3.08 Å [YP₂Te₂, flat, with angles of 83, 91, 94 and 174°]", "Ge": "6 Y at 2.86 Å [octahedron, angles 86 to 94°]", "P": "6 Y (2 at 2.78 and 4 at 2.80 Å)", "Te": "6 Y (4 at 3.08 and 2 at 3.11 Å)"}, "shortest_distances_of_other_pairs_Å": {"Y–Y": 3.79}, "lowest_mixture_of_other_formulas": [{"formula": "Y2PTe", "space_group": "P6_3/mmc", "share_of_atoms": 0.8, "formation_energy_eV_per_atom": -1.838, "structure_is_by_analogy": true}, {"formula": "Y5Ge3", "space_group": "P6_3/mcm", "share_of_atoms": 0.178, "formation_energy_eV_per_atom": -0.948, "structure_is_from": "the Materials Project"}, {"formula": "Y", "share_of_atoms": 0.022}], "energy_above_that_mixture_meV_per_atom": 69}, "structure": {"cell": {"a": 8.208, "c": 20.834}, "sites": [["Y", "6c", 0, 0, 0.2631], ["Y", "18h", 0.1635, 0.8365, 0.5935], ["Ge", "3a", 0, 0, 0], ["P", "9e", 0.5, 0, 0], ["Te", "9d", 0.5, 0, 0.5]], "relaxed_in": "r²SCAN+rVV10", "before_relaxation": {"source": "a calculated one from the Alexandria database", "space_group": "R-3m", "cell": {"a": 8.236, "c": 20.976}, "sites": [["Y", "6c", 0, 0, 0.2635], ["Y", "18h", 0.163, 0.837, 0.5937], ["Ge", "3a", 0, 0, 0], ["P", "9e", 0.5, 0, 0], ["Te", "9d", 0.5, 0, 0.5]]}}, "notes_on_the_results": {"notes": ["Through its 3 P and 3 Te, Y1 shares edges with 12 Y, and corners with 6 Y (Y–P/Te–Y 180°). Through its 2 P and 2 Te, Y2 shares edges with 4 Y, and corners with 12 Y (Y–P/Te–Y 85 to 180°). That count leaves out Ge.", "The formation energy is relative to hcp Y (ferromagnetic in r²SCAN+rVV10, unlike the real metal; the moments lower that metal by about 40 meV per Y atom), diamond Ge, black P (measured enthalpies usually start from red P or else from white P, which lies higher) and trigonal Te.", "No lower state came from starting with parallel spins."], "on_the_method": {"known_error": "On compounds with a large volume per atom in our tests, it missed measured formation enthalpies by 0.06 eV per atom and volumes by 1.7% on average. Its competing phases and elements may have used any of our builds. Put on one zero, their energies agreed within 0.13 meV per atom in nine of ten, but about one magnetic run in fifty ended in another state."}}, "run_times": {"relaxation_and_ground_state": ["The learned potential PET-MAD, first guess at the structure, which DFT may not use (15 atoms): 12 s on 4 vCPUs (AMD EPYC).", "r²SCAN+rVV10 single point, 2 runs (15 atoms): 14 s (108 k-points, light settings) and 20 s (3×3×3 k-mesh, spin-polarised) on 4 vCPUs (AMD EPYC).", "r²SCAN+rVV10 single point, 3 runs (15 atoms): from 9 s to 16 s (both of those: 108 k-points, spin-polarised, light settings) on 16 vCPUs, summing to 34 s.", "r²SCAN+rVV10 relaxation (15 atoms, 98 k-points, 5 steps): 10 s on 16 vCPUs (AMD EPYC).", "r²SCAN+rVV10 single point with band energies (15 atoms, 5×5×5 k-mesh, bands at 65 k-points): 15 s on 16 vCPUs (AMD EPYC).", "r²SCAN+rVV10 single point with density of states (15 atoms, 4×4×4 k-mesh, 8×8×8 k-mesh for the density of states): 15 s on 16 vCPUs (AMD EPYC).", "r²SCAN+rVV10+SOC single point with density of states (15 atoms, 4×4×4 k-mesh, 8×8×8 k-mesh for the density of states): 38 s on 16 vCPUs (AMD EPYC).", "Together these used 33 vCPU-minutes."]}}